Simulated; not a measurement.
{"formula": "La6AuSe5", "space_group": "C2/m", "property": "optical response and colour of a metal", "method": {"name": "r²SCAN+rVV10", "program": "dft", "known_error": "In our tests on 21 metals, its reflectance near 633 nm missed the measured one by 4 percentage points in the median, but by 19 to 28 in copper, TiN and AuAl₂, and in an earlier test by 38 in VN."}, "notes": ["The spectrum is that of independent particles, without local fields or spin–orbit coupling. The free electrons' damping isn't calculated, but taken as 0.1 eV. The transitions between bands are smeared by 0.1 eV, and their lifetimes, which would smooth peaks and dips, are left out.", "A reflectance is a flat surface's at normal incidence, and the colour is that of its mirror reflection in daylight. They and ε are means over polarisations. The film is free-standing and has that mean ε, and the sunlight is AM1.5G. The sphere is far smaller than the wavelength, and a value for a range is a mean over photon energy. The dip is the lowest clear local minimum from 390 to 750 nm, and its place is only rough.", "r²SCAN+rVV10 misplaces the f levels of La, so the transitions from or to them are unreliable.", "The lowest plasmon is taken as the first energy at which ε₁ rises through zero with an ε₂ under 2, or under 5 if that zero is sharp. The strongest peak of energy loss can lie far higher. Over 8 eV ε₁ often grazes zero, so the plasmon can be many eV wide, and another zero could have counted. Its energy hasn't been tested against measurement."], "values": {"unscreened_plasma_energy_of_free_electrons_eV": 2.12, "least_unscreened_plasma_energy_over_polarisations_eV": 1.84, "polarisation_of_plasmon_and_onset": "in the direction in which the crystal conducts best", "lowest_plasmon_eV": 11.56, "interband_onset_eV": null, "reflectance_percent": {"450 nm": 22, "550 nm": 19, "633 nm": 45, "650 nm": 48}, "permittivity_at_633_nm": {"ε1": -2.3, "ε2": 3.9}, "dip_in_reflectance": {"wavelength_nm": 510, "reflectance_percent": 16}, "interband_ε2": {"0.5 eV": 47, "0.75 eV": 45, "1 eV": 39, "1.25 eV": 18, "1.5 eV": 8.3, "2 eV": 3.6, "3 eV": 4.2, "5 eV": 7.3}, "plasmonic_quality_−ε1/ε2_at_633_nm": 0.58, "colour_CIELAB": {"L*": 56, "a*": 25, "b*": 7, "C*": 26}, "sunlight_absorbed_by_an_opaque_piece_percent": 51, "daylight_through_a_10_nm_film_percent": 71, "width_of_hyperbolic_range_eV": 0.0, "absorption_of_a_small_sphere_in_water_um2_per_um3": {"400 to 700 nm": 28, "700 to 1350 nm": 11}, "mean_interband_ε2_from_800_to_2500_nm": 31}, "structure": {"cell": {"a": 7.486, "b": 12.955, "c": 7.478, "beta": 109.49}, "sites": [["La", "4i", 0.2501, 0, 0.7496], ["La", "8j", 0.2504, 0.3331, 0.7507], ["Au", "2a", 0, 0, 0], ["Se", "2d", 0, 0.5, 0.5], ["Se", "4g", 0, 0.334, 0], ["Se", "4h", 0, 0.1682, 0.5]], "relaxed_in": "r²SCAN+rVV10", "starting_structure": "a calculated one from the Alexandria database"}, "ground_state": {"method": "r²SCAN+rVV10", "program": "dft", "energy_above_hull_meV_per_atom": 8, "magnetic_order": "none"}, "notes_on_the_results": {"notes": ["The free electrons' plasma energy is 2.12 eV (2.3 at 54° from c, 2.2 at 34° from a and 1.8 along b). The plasmon is given for light polarised in the direction in which the crystal conducts best. That polarisation's ε₁ first rises through zero at 0.33 eV, but with an ε₂ of 49 that is too damped to count as a plasmon. The lowest zero that is sharp, or has little loss, is the plasmon at 11.56 eV.", "Up to 8 eV, the mean ε₂ of the transitions between bands has local peaks of 4.6 at 2.9 eV and 9.4 at 5.2 eV. For light polarised in the direction in which the crystal conducts best, the ε₂ of the transitions between bands is already over 1 at 0.3 eV, the lowest energy that is looked at, so no onset is given. A clear window, in which it stays under 1 just above the plasmon, is looked for only where the plasmon lies under 5 eV.", "At 633 nm, depending on the polarisation, the reflectance runs from 41 to 50%, a contrast of 9 points.", "Between 0.5 and 5 eV, a small sphere of it in water absorbs with its most prominent peak at 1.97 eV, where its cross-section for each volume is 48 μm² per μm³ and ε is −2.9 + 4.0i for the polarisation that absorbs most. The sphere's plasmon needs ε₁ near −3.5 and a small ε₂.", "From 7.09 eV to 7.41 eV, ε₁ is negative for one polarisation and positive for another, and that is the widest of several such stretches. But to count as hyperbolic it has to be larger in size than ε₂ in both, and no such range is 0.05 eV wide. Within that stretch it comes nearest at 7.21 eV, where ε is −0.53 + 7.4i at 28° from c and 0.49 + 6.8i along b."]}, "run_times": {"this_property": ["r²SCAN+rVV10 single point with independent-particle optics (12 atoms, 192 k-points, 48-point k-mesh for the optics, 248 bands, k·p interpolation between the k-points): 84 s on 16 vCPUs (AMD EPYC)."]}}